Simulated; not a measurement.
{"title": "Dissociative adsorption, on bare Al(111): SiHMe₃ dissociates at its bond to H", "sort": "dissociative adsorption", "process": "Steps of this sort occur in chemical vapour and atomic layer deposition. These molecules and this surface are one of many combinations that were calculated for comparison, and need not be a working process.", "equation": "SiHMe₃ → SiMe₃* + H*", "notation": "A star marks what is bound to the surface. Me is methyl.", "surface": "bare Al(111)", "molecules": ["SiHMe₃, trimethylsilane"], "series": [{"series": "on several surfaces: SiHMe₃ dissociates at its bond to H", "what_changes": "the surface", "here": "bare Al(111)"}, {"series": "on bare Al(111): SiMe₃L dissociates at its bond to L", "what_changes": "the ligand L", "here": "H"}, {"series": "on bare Al(111): a precursor of Si dissociates at its bond to H", "what_changes": "the rest of the precursor", "here": "SiHMe₃"}], "method": {"slab": "The slab was cut from the bulk crystal, with 4 atomic layers. The lowest 2 are held at the bulk's places. The cell has r²SCAN+rVV10's own lattice constants. For this record DFT relaxed all but the 32 held atoms of the slab's 64 (Al₆₄), in a periodic cell of 11.28 by 11.28 Å at 120° (1.10 nm²) that is 25 Å high.", "dft": "Plane-wave PAW DFT in our DFT code, with a cutoff of 510 eV (around which the plane waves fade out), a 3×3 mesh of k-points centred on Γ, Gaussian smearing of 0.2 eV and a dipole correction. Each gas is one molecule in a box, at the same cutoff. Structures were converged on r²SCAN+rVV10's own forces, to 0.03 eV/Å unless a doubt says otherwise, by our optimiser, in which a learned potential only chooses the next point. Each energy is then a single point with a search for lower electronic states, magnetic ones included. The values in rev-vdW-DF2 and RPBE are such single points on r²SCAN+rVV10's structures, and not those methods' own minima or saddles. RPBE has no dispersion term, so can put a state that dispersion binds, as it does a large adsorbed molecule, far too high.", "search": "Paths were searched with the potential PET-MAD (PET-MAD-S 1.6, learned from r²SCAN without spin), with D3(BJ) added. From 3 choices of reacting atoms it relaxed 214 poses with the bonds half made, tried to climb from 33 of them to saddles, and drove the bonds from 20 other starts, and found 41 paths, repeats included. The choices were of these sorts: over one Al atom; with the molecule's Si brought to an Al atom bonded to nine Al, and its H to an Al atom bonded to nine Al; with only the ligand brought to an Al atom bonded to nine Al. A second learned potential made 154 further searches for saddles and relaxed 200 poses of the adsorbed gas. 4 of the lowest paths were then tried in DFT. The record gives one that runs downhill from the gas if there is one, and otherwise the lowest, preferring those without side reactions. Each saddle has a negative curvature in DFT, and was followed down on both sides. A lower path, or another reaction altogether, may exist. Any barrier between the gas and the path's start wasn't searched for in DFT.", "zero_point_terms": "They are harmonic, from the vibrations of 16 atoms at and around the reacting bonds, with all the others held. Each is for r²SCAN+rVV10's own states, and needn't suit a method whose value is between others.", "warnings": "The optimiser's points go through the program's interface for dynamics, which can warn of a trajectory's energy whenever the search jumps to an unrelated structure. A real change of electronic state at a given structure shows against its single point, and is then listed as a doubt."}, "known_errors": ["This sort of step missed our check against measurements. Against 10 barriers from the gas to the dissociation of H₂, CH₄ and NH₃ on elemental metals, derived from experiments, r²SCAN+rVV10 was off by 0.34 eV on average (55% of their mean size), and too low in 9. Of 24 differences over 0.3 eV between those cases, r²SCAN+rVV10 had the right sign in 24, and was off by 0.26 eV (35%) on average. Most of the references are for a rigid face, where ours relaxes. That of H₂ on Ru is on the way in from the gas, where ours is a later saddle. No precursor was checked.", "In 97 random steps of this kind, searched with one potential, a second search with twice the tries found a path more than 0.1 eV lower, or one with no barrier, in 16, where barriers averaged 0.9 eV. Three slower ones hadn't ended, and neither search can find a mechanism that wasn't among its routes.", "On our structures, mostly of non-metals, VASP's single points repeated 133 of r²SCAN+rVV10's barriers to 0.008 eV on average (1% of their mean size), and 159 reaction energies to 0.012 eV (1%). A finer k-mesh moved such values by under 0.01 eV on average (under 1%), and by 0.17 eV at most.", "Energies are electronic ones, extrapolated to no smearing, with no zero-point, thermal or entropy terms and no spin–orbit coupling. They hold for this slab and coverage, and the slab's size wasn't varied for this case."], "reacting_bonds": {"site_and_mechanism": "with the molecule's Si brought to an Al atom bonded to nine Al, and its H to an Al atom bonded to nine Al", "bonds_to_break": ["Si65–H66"], "pairs_that_the_search_drew_together": ["Si65–Al51", "H66–Al52"]}, "outcome": "One saddle was found on the path.", "values": [{"quantity": "barrier", "definition": "The energy of the saddle less that of the path's start.", "eV": {"r²SCAN+rVV10": 0.8, "rev-vdW-DF2": 0.77, "RPBE": 1.0}, "agreement": "The slab's 2 methods with dispersion span 0.03 eV, or 4% of r²SCAN+rVV10's value.", "zero_point_term_to_add_eV": {"r²SCAN+rVV10": -0.1}}, {"quantity": "saddle's energy from the gas", "definition": "The energy of the saddle less that of the reactants apart. It's negative where the saddle lies below the gas's level.", "eV": {"r²SCAN+rVV10": 0.41, "rev-vdW-DF2": 0.37, "RPBE": 1.18}, "agreement": "The slab's 2 methods with dispersion agree on the sign, and span 0.04 eV, or 10% of r²SCAN+rVV10's value. RPBE, without dispersion, has the same sign as r²SCAN+rVV10.", "zero_point_term_to_add_eV": {"r²SCAN+rVV10": -0.1}}, {"quantity": "reverse barrier", "definition": "The energy of the saddle less that of the path's end.", "eV": {"r²SCAN+rVV10": 0.32, "rev-vdW-DF2": 0.34, "RPBE": 0.32}, "agreement": "The slab's 2 methods with dispersion span 0.02 eV, or 6% of r²SCAN+rVV10's value.", "zero_point_term_to_add_eV": {"r²SCAN+rVV10": -0.04}}, {"quantity": "largest rise", "definition": "Each method's own largest rise from one state to a later one, between the reactants and the products, among the states that it calculated. In r²SCAN+rVV10 it's from the path's start to the saddle.", "eV": {"r²SCAN+rVV10": 0.8, "rev-vdW-DF2": 0.77, "RPBE": 1.18}, "agreement": "The slab's 2 methods with dispersion span 0.03 eV, or 4% of r²SCAN+rVV10's value.", "zero_point_term_to_add_eV": {"r²SCAN+rVV10": -0.1}}, {"quantity": "adsorption energy", "definition": "The energy of the path's start less that of the reactants apart. It's negative where the gas binds, before it reacts. Only places near the reacting sites were searched.", "eV": {"r²SCAN+rVV10": -0.39, "rev-vdW-DF2": -0.4, "RPBE": 0.17}, "agreement": "The slab's 2 methods with dispersion agree on the sign, and span 0.01 eV, or 3% of r²SCAN+rVV10's value. RPBE, without dispersion, has the opposite sign to r²SCAN+rVV10.", "zero_point_term_to_add_eV": {"r²SCAN+rVV10": 0.01}}, {"quantity": "reaction energy", "definition": "The energy of the path's end less that of the reactants apart. It's negative where the step releases energy. The product is the minimum in which this path ends, and may not be the lowest.", "eV": {"r²SCAN+rVV10": 0.08, "rev-vdW-DF2": 0.03, "RPBE": 0.86}, "agreement": "The slab's 2 methods with dispersion agree on the sign, and span 0.05 eV. RPBE, without dispersion, has the same sign as r²SCAN+rVV10.", "zero_point_term_to_add_eV": {"r²SCAN+rVV10": -0.05}}], "rate_constants": {"about": "log₁₀ of rates in s⁻¹ over one saddle at one site, by harmonic transition-state theory. Each takes its method's energies, and r²SCAN+rVV10's quantum vibrations of the atoms that the zero-point terms cover, with those under 50 cm⁻¹ raised to that. The spread is that of the methods with dispersion. It isn't the whole error, since tunnelling, other paths, anharmonic motion and the other atoms' entropy are left out. None is given where a barrier is too low for the theory, or from a molecule that the method binds by under 3kT. They haven't been checked against measurements, and aren't rates of growth or etching.", "tables": [{"of": "From the gas over the saddle. It's for a free site and an ideal gas at 1 Torr, and holds while adsorbed molecules mostly desorb again. None is given where they would mostly fill the site.", "rates": [{"celsius": 100, "log10_per_second": {"r²SCAN+rVV10": -3.6, "rev-vdW-DF2": -3.2, "RPBE": -14.1}, "spread_in_decades": 0.4}, {"celsius": 200, "log10_per_second": {"r²SCAN+rVV10": -2.6, "rev-vdW-DF2": -2.2, "RPBE": -10.8}, "spread_in_decades": 0.4}, {"celsius": 300, "log10_per_second": {"r²SCAN+rVV10": -1.8, "rev-vdW-DF2": -1.5, "RPBE": -8.6}, "spread_in_decades": 0.3}, {"celsius": 400, "log10_per_second": {"r²SCAN+rVV10": -1.3, "rev-vdW-DF2": -1.0, "RPBE": -7.1}, "spread_in_decades": 0.3}]}, {"of": "From the path's start over the saddle. The molecule can desorb instead, so this doesn't rank gases by how readily they react.", "rates": [{"celsius": 100, "log10_per_second": {"r²SCAN+rVV10": 2.7, "rev-vdW-DF2": 3.0, "RPBE": null}, "spread_in_decades": 0.3}, {"celsius": 200, "log10_per_second": {"r²SCAN+rVV10": 4.7, "rev-vdW-DF2": 5.0, "RPBE": null}, "spread_in_decades": 0.3}, {"celsius": 300, "log10_per_second": {"r²SCAN+rVV10": 6.1, "rev-vdW-DF2": 6.3, "RPBE": null}, "spread_in_decades": 0.2}, {"celsius": 400, "log10_per_second": {"r²SCAN+rVV10": 7.0, "rev-vdW-DF2": 7.2, "RPBE": null}, "spread_in_decades": 0.2}]}, {"of": "Backwards from the path's end over the saddle.", "rates": [{"celsius": 100, "log10_per_second": {"r²SCAN+rVV10": 9.0, "rev-vdW-DF2": 8.8, "RPBE": 9.1}, "spread_in_decades": 0.2}, {"celsius": 200, "log10_per_second": {"r²SCAN+rVV10": 9.9, "rev-vdW-DF2": 9.7, "RPBE": 9.9}, "spread_in_decades": 0.2}, {"celsius": 300, "log10_per_second": {"r²SCAN+rVV10": 10.5, "rev-vdW-DF2": 10.3, "RPBE": 10.5}, "spread_in_decades": 0.2}, {"celsius": 400, "log10_per_second": {"r²SCAN+rVV10": 10.9, "rev-vdW-DF2": 10.8, "RPBE": 10.9}, "spread_in_decades": 0.1}]}]}, "notes": ["A separate search over sites and conformers found no product of this equation alone that lies more than 0.05 eV below this path's."], "states": {"about": "All of these are r²SCAN+rVV10's, unless a key names another method. An atom's number is its place in the cell, and a bonded neighbour is any atom within about 1.3 times the sum of the covalent radii, which at a saddle can be a mere contact. Energies count from the surface before the step, with any arriving gas far away. An imaginary wavenumber is from DFT's curvature along a direction that the optimiser's model gave, so its size is a lower limit. Bader's charges are left out where their basins were doubtful, and on a slab with covalent bonds between like atoms, where their signs can mislead. Löwdin's are on another scale, and are too positive by the electrons that their orbitals miss, as their mean shows. Where a molecule has no bound empty level, its LUMO is a state of its box. The dipole is the whole cell's, and is positive where its positive end is on top.", "in_order": [{"state": "the surface before the step", "is": "a minimum", "bonded_neighbours_Å": {"Al51": "9 Al at 2.82 to 2.83", "Al52": "9 Al at 2.82 to 2.83"}, "loewdin_charges_e": {"Al51": 0.05, "Al52": 0.05, "mean of all atoms": 0.05}, "work_function_eV": 4.14, "dipole_e_Å": 0.0}, {"state": "the arriving gas", "is": "a molecule of SiC₃H₁₀", "lengths_Å": {"Si65–H66": 1.49}, "bonded_neighbours_Å": {"Si65": "H66 1.49, C71 1.87, C75 1.87, C67 1.87", "H66": "Si65 1.49"}, "bader_charges_e": {"Si65": 2.9, "H66": -0.72}, "loewdin_charges_e": {"Si65": 1.09, "H66": -0.13, "mean of all atoms": 0.04}, "homo_lumo_gap_eV": {"r²SCAN+rVV10": 7.37}}, {"state": "the path's start", "is": "a minimum", "energy_eV": -0.39, "lengths_Å": {"Si65–H66": 1.52, "Si65–Al51": 3.54, "H66–Al52": 3.46}, "bonded_neighbours_Å": {"Al51": "H66 2.02, 9 Al at 2.82 to 2.85", "Al52": "9 Al at 2.81 to 2.83", "Si65": "H66 1.52, C71 1.86, C75 1.86, C67 1.86", "H66": "Si65 1.52, Al51 2.02"}, "loewdin_charges_e": {"Al51": 0.09, "Al52": 0.03, "Si65": 1.14, "H66": -0.16, "mean of all atoms": 0.05}, "work_function_eV": 3.51, "dipole_e_Å": 0.38, "other_bonds_since_the_reactants": "Al51–H66 formed"}, {"state": "the saddle", "is": "a saddle", "energy_eV": 0.41, "lengths_Å": {"Si65–H66": 1.89, "Si65–Al51": 2.68, "H66–Al52": 1.94}, "imaginary_wavenumber_per_cm": 581, "bonded_neighbours_Å": {"Al51": "H66 1.84, Si65 2.68, 9 Al at 2.80 to 2.96", "Al52": "H66 1.94, 9 Al at 2.80 to 2.88", "Si65": "C75 1.88, C67 1.88, C71 1.89, H66 1.89, Al51 2.68", "H66": "Al51 1.84, Al52 1.94, Si65 1.89"}, "loewdin_charges_e": {"Al51": 0.03, "Al52": 0.04, "Si65": 0.98, "H66": -0.07, "mean of all atoms": 0.05}, "work_function_eV": 3.78, "dipole_e_Å": 0.22}, {"state": "the path's end", "is": "a minimum", "energy_eV": 0.08, "lengths_Å": {"Si65–H66": 2.89, "Si65–Al51": 2.53, "H66–Al52": 1.82}, "bonded_neighbours_Å": {"Al51": "H66 2.01, Si65 2.53, 9 Al at 2.79 to 3.06", "Al52": "H66 1.82, 9 Al at 2.76 to 3.00", "Si65": "C71 1.88, C75 1.88, C67 1.88, Al51 2.53", "H66": "Al52 1.82, Al56 1.83, Al51 2.01"}, "loewdin_charges_e": {"Al51": 0.0, "Al52": 0.12, "Si65": 0.91, "H66": -0.11, "mean of all atoms": 0.05}, "work_function_eV": 3.97, "dipole_e_Å": 0.11, "other_bonds_since_the_reactants": "Al51–H66 and Al56–H66 formed"}]}, "structures": {"about": "Positions in Å of the reacting groups and the atoms that hold them, with the vacuum along +z. The slab is periodic in its plane, so two bonded atoms may be printed a cell apart. The minima and saddles are r²SCAN+rVV10's.", "the path's start": "Al51 2.82 1.63 12.91; Al52 1.41 4.08 12.89; Al56 4.23 4.08 12.88; Si65 2.85 1.54 16.44; H66 2.81 1.66 14.93; C67 3.90 2.97 17.04; H68 4.90 2.92 16.61; H69 3.99 2.96 18.13; H70 3.46 3.92 16.74; C71 3.62 -0.11 16.82; H72 4.63 -0.18 16.41; H73 3.04 -0.93 16.39; H74 3.69 -0.28 17.90; C75 1.08 1.65 17.01; H76 1.02 1.58 18.10; H77 0.63 2.60 16.71; H78 0.48 0.85 16.58", "the saddle": "Al51 2.80 1.61 13.06; Al52 1.40 4.09 12.93; Al56 4.28 4.12 12.82; Si65 2.66 1.84 15.72; H66 2.25 2.93 14.23; C67 3.72 3.22 16.42; H68 4.76 3.16 16.07; H69 3.74 3.15 17.51; H70 3.34 4.21 16.16; C71 3.39 0.21 16.33; H72 4.43 0.09 16.01; H73 2.83 -0.65 15.98; H74 3.37 0.22 17.43; C75 0.92 1.96 16.40; H76 0.96 1.93 17.49; H77 0.42 2.89 16.10; H78 0.30 1.12 16.07", "the path's end": "Al51 2.82 1.52 13.21; Al52 1.35 4.11 12.87; Al56 4.29 4.11 12.87; Si65 2.86 1.37 15.73; H66 2.81 3.46 13.73; C67 3.96 2.72 16.44; H68 5.00 2.63 16.11; H69 3.95 2.66 17.54; H70 3.61 3.72 16.16; C71 3.52 -0.28 16.36; H72 4.55 -0.46 16.05; H73 2.92 -1.13 16.02; H74 3.50 -0.28 17.46; C75 1.13 1.60 16.43; H76 1.17 1.59 17.53; H77 0.69 2.55 16.12; H78 0.46 0.80 16.11"}, "run_times": ["search for the step's paths with the learned potential PET-MAD and D3(BJ) (78 atoms): 1,249 s on 16 vCPUs (AMD EPYC).", "first guesses at the step's saddles with the learned potential PET-MAD and D3(BJ) (78 atoms): 155 s on 16 vCPUs (Intel Xeon).", "searches for saddles and their ends with a learned potential, and not DFT, 3 runs (78 atoms): 16 to 96 s each on one shared H100.", "turning groups about their bonds, with no energies: 3 s on 4 vCPUs (AMD EPYC).", "relaxations with a learned potential, and not DFT, 2 runs (78 atoms): 14 to 31 s each on one shared H100.", "checks of the proposed structures with the learned potential PET-MAD and D3(BJ), 2 runs (78 atoms): 16 to 69 s each on 8 vCPUs (Intel Xeon).", "r²SCAN+rVV10 relaxation in our DFT code, with the learned potential PET-MAD choosing the steps, 8 runs (64 to 78 atoms): 28 to 194 s each on 16 vCPUs (AMD EPYC, Intel Xeon).", "r²SCAN+rVV10 single point in our DFT code, with a search for lower electronic states, 11 runs (64 to 78 atoms): 92 to 595 s each on 16 vCPUs (AMD EPYC, AMD EPYC 9755, Intel Xeon, Intel Xeon 6975P-C).", "r²SCAN+rVV10 relaxation of a molecule in our DFT code, with the learned potential PET-MAD choosing the steps (14 atoms): 23 s on 8 vCPUs (AMD EPYC).", "r²SCAN+rVV10 single point of a molecule in our DFT code, with a search for lower electronic states (14 atoms): 24 s on 8 vCPUs (AMD EPYC).", "r²SCAN+rVV10 search for saddles and their ends in our DFT code, with the learned potential PET-MAD choosing the steps (78 atoms): 2,428 s on 16 vCPUs (Intel Xeon).", "search for the lowest product with the learned potential PET-MAD and D3(BJ) (78 atoms): 370 s on 16 vCPUs (AMD EPYC).", "rev-vdW-DF2 single point of a molecule in our DFT code, with a search for lower electronic states (14 atoms): 39 s on 8 vCPUs (Intel Xeon).", "RPBE single point of a molecule in our DFT code, with a search for lower electronic states (14 atoms): 25 s on 8 vCPUs (Intel Xeon).", "rev-vdW-DF2 single point in our DFT code, with a search for lower electronic states (64 atoms): 70 s on 16 vCPUs (AMD EPYC).", "RPBE single point in our DFT code, with a search for lower electronic states (64 atoms): 71 s on 16 vCPUs (AMD EPYC).", "rev-vdW-DF2 single points on 3 structures in our DFT code, with a search for lower electronic states (78 atoms): 248 s on 16 vCPUs (AMD EPYC).", "RPBE single points on 3 structures in our DFT code, with a search for lower electronic states (78 atoms): 307 s on 16 vCPUs (AMD EPYC).", "r²SCAN+rVV10 force constants by finite differences in our DFT code, 4 runs (64 to 78 atoms): 107 to 2,040 s each on 16 vCPUs (AMD EPYC, Intel Xeon, Intel Xeon 6975P-C).", "r²SCAN+rVV10 force constants by finite differences in our DFT code (14 atoms): 461 s on 8 vCPUs (Intel Xeon)."]}